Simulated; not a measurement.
{"series": "Ions by the loss of O from MnO(OH)ₙ, in the gas", "what_changes": "the number of OH ligands, n", "about": "These values are gathered from the members' own records, and the series may have further members that aren't given here. A pair of members is compared in the methods that have both. The methods disagree on it if two put it in opposite orders, each by more than any stated margin, and it's otherwise too close to tell if one is within that margin. Signs are counted likewise. A percentage is null where the mean size is within the margin. Agreement between methods doesn't show that they're right.", "quantities": [{"quantity": "the threshold at 0 K of dissociative attachment, with the electron on what is lost, in eV", "methods_and_checks": ["A threshold is the least energy that an electron has to bring for the parts at rest, with no barrier or resonance calculated, and a negative one means that the step gives out energy. Single points in PySCF, in a triple-zeta basis with diffuse functions (quadruple zeta for CCSD(T)), on ωB97X-D3(BJ) structures, with a shared spin–orbit shift and, unless the value is vertical, zero-point energy. A member may never have been made. Each ion has the lowest form that any start reached. Other isomers weren't searched for, and may lie lower. Thresholds of attachment aren't checked against measurements."], "members": [{"member": "e⁻ + MnO → Mn + O⁻", "ωB97M-V": 2.03, "PBE0-D3(BJ)": 2.6, "r²SCAN-D4": 3.33, "B2GP-PLYP-D3(BJ)": 1.84, "CCSD(T)": 2.31}, {"member": "e⁻ + MnO(OH) → Mn(OH) + O⁻", "note": "In ωB97M-V, MnO(OH) is a mixture of spins (⟨S²⟩ is 6.72, against 6.00 for a pure quintet), and no energy is corrected for that.", "ωB97M-V": 2.68, "PBE0-D3(BJ)": 2.72, "r²SCAN-D4": 2.96, "B2GP-PLYP-D3(BJ)": 2.51, "CCSD(T)": 2.7}, {"member": "e⁻ + MnO(OH)2 → Mn(OH)2 + O⁻", "note": "CCSD(T) is unsure, since its triples move it by 0.96 eV for this value. In the reference determinant of CCSD(T), MnO(OH)2 is a mixture of spins (⟨S²⟩ is 4.18, against 3.75 for a pure quartet), which makes CCSD(T) and B2GP-PLYP-D3(BJ) less sure.", "ωB97M-V": 1.4, "PBE0-D3(BJ)": 1.62, "r²SCAN-D4": 2.48, "B2GP-PLYP-D3(BJ)": 0.8, "CCSD(T)": 1.68}], "agreement": {"margin": 0.05, "all methods": {"on_each_member's_sign": {"agree": 3, "disagree": 0}, "on_each_pair's_order": {"agree": 2, "disagree": 1}}, "PBE0-D3(BJ) against ωB97M-V": {"on_each_member's_sign": {"agree": 3, "disagree": 0}, "on_each_pair's_order": {"agree": 3, "disagree": 0}, "mean_difference": 0.277, "mean_absolute_difference_as_percent_of_the_mean_size": 13.6, "mean_absolute_difference_in_changes_between_members_as_percent_of_their_mean_size": 41.4}, "r²SCAN-D4 against ωB97M-V": {"on_each_member's_sign": {"agree": 3, "disagree": 0}, "on_each_pair's_order": {"agree": 2, "disagree": 1}, "mean_difference": 0.887, "mean_absolute_difference_as_percent_of_the_mean_size": 43.5, "mean_absolute_difference_in_changes_between_members_as_percent_of_their_mean_size": 79.7}, "B2GP-PLYP-D3(BJ) against ωB97M-V": {"on_each_member's_sign": {"agree": 3, "disagree": 0}, "on_each_pair's_order": {"agree": 3, "disagree": 0}, "mean_difference": -0.32, "mean_absolute_difference_as_percent_of_the_mean_size": 15.7, "mean_absolute_difference_in_changes_between_members_as_percent_of_their_mean_size": 33.6}, "CCSD(T) against ωB97M-V": {"on_each_member's_sign": {"agree": 3, "disagree": 0}, "on_each_pair's_order": {"agree": 3, "disagree": 0}, "mean_difference": 0.193, "mean_absolute_difference_as_percent_of_the_mean_size": 9.5, "mean_absolute_difference_in_changes_between_members_as_percent_of_their_mean_size": 20.3}}}, {"quantity": "the threshold at 0 K of dissociative ionisation, in eV", "methods_and_checks": ["A threshold is the least energy that an electron has to bring for the parts at rest, with no barrier or resonance calculated, and a negative one means that the step gives out energy. Single points in PySCF, in a triple-zeta basis with diffuse functions (quadruple zeta for CCSD(T)), on ωB97X-D3(BJ) structures, with a shared spin–orbit shift and, unless the value is vertical, zero-point energy. A member may never have been made. Each ion has the lowest form that any start reached. Other isomers weren't searched for, and may lie lower. The check that follows covers only the members that are marked as within it. On 16 measured thresholds of dissociative ionisation (of halomethanes, three hydrides and three carbonyls), ωB97M-V is off by a mean of 0.25 eV (2.1%), which passes the limit of 3% that was set beforehand, as do its trends."], "members": [{"member": "e⁻ + MnO → Mn⁺ + O + 2 e⁻", "note": "CCSD(T) is unsure, since its triples move it by 0.73 eV for this value.", "ωB97M-V": 11.06, "PBE0-D3(BJ)": 11.09, "r²SCAN-D4": 11.78, "B2GP-PLYP-D3(BJ)": 10.58, "CCSD(T)": 11.1}, {"member": "e⁻ + MnO(OH) → Mn(OH)⁺ + O + 2 e⁻", "note": "In ωB97M-V, MnO(OH) is a mixture of spins (⟨S²⟩ is 6.72, against 6.00 for a pure quintet), and no energy is corrected for that.", "ωB97M-V": 11.51, "PBE0-D3(BJ)": 11.56, "r²SCAN-D4": 12.01, "B2GP-PLYP-D3(BJ)": 11.33, "CCSD(T)": 11.62}, {"member": "e⁻ + MnO(OH)2 → Mn(OH)2⁺ + O + 2 e⁻", "note": "ωB97M-V is 0.36 eV from CCSD(T) for this value, so the main value is unsure. CCSD(T) is unsure, since its triples move it by 0.76 eV for this value. Its own record has more doubts.", "ωB97M-V": 12.13, "PBE0-D3(BJ)": 12.15, "r²SCAN-D4": 12.77, "B2GP-PLYP-D3(BJ)": 11.62, "CCSD(T)": 12.49}], "agreement": {"margin": 0.05, "all methods": {"on_each_member's_sign": {"agree": 3, "disagree": 0}, "on_each_pair's_order": {"agree": 3, "disagree": 0}}, "PBE0-D3(BJ) against ωB97M-V": {"on_each_member's_sign": {"agree": 3, "disagree": 0}, "on_each_pair's_order": {"agree": 3, "disagree": 0}, "mean_difference": 0.0333, "mean_absolute_difference_as_percent_of_the_mean_size": 0.3, "mean_absolute_difference_in_changes_between_members_as_percent_of_their_mean_size": 2.8}, "r²SCAN-D4 against ωB97M-V": {"on_each_member's_sign": {"agree": 3, "disagree": 0}, "on_each_pair's_order": {"agree": 3, "disagree": 0}, "mean_difference": 0.62, "mean_absolute_difference_as_percent_of_the_mean_size": 5.4, "mean_absolute_difference_in_changes_between_members_as_percent_of_their_mean_size": 20.6}, "B2GP-PLYP-D3(BJ) against ωB97M-V": {"on_each_member's_sign": {"agree": 3, "disagree": 0}, "on_each_pair's_order": {"agree": 3, "disagree": 0}, "mean_difference": -0.39, "mean_absolute_difference_as_percent_of_the_mean_size": 3.4, "mean_absolute_difference_in_changes_between_members_as_percent_of_their_mean_size": 30.8}, "CCSD(T) against ωB97M-V": {"on_each_member's_sign": {"agree": 3, "disagree": 0}, "on_each_pair's_order": {"agree": 3, "disagree": 0}, "mean_difference": 0.17, "mean_absolute_difference_as_percent_of_the_mean_size": 1.5, "mean_absolute_difference_in_changes_between_members_as_percent_of_their_mean_size": 29.9}}}, {"quantity": "the threshold at 0 K of dissociative attachment, with the electron on what remains, in eV", "methods_and_checks": ["A threshold is the least energy that an electron has to bring for the parts at rest, with no barrier or resonance calculated, and a negative one means that the step gives out energy. Single points in PySCF, in a triple-zeta basis with diffuse functions (quadruple zeta for CCSD(T)), on ωB97X-D3(BJ) structures, with a shared spin–orbit shift and, unless the value is vertical, zero-point energy. A member may never have been made. Each ion has the lowest form that any start reached. Other isomers weren't searched for, and may lie lower. Thresholds of attachment aren't checked against measurements."], "members": [{"member": "e⁻ + MnO(OH) → Mn(OH)⁻ + O", "note": "In ωB97M-V, MnO(OH) is a mixture of spins (⟨S²⟩ is 6.72, against 6.00 for a pure quintet), and no energy is corrected for that.", "ωB97M-V": 3.04, "PBE0-D3(BJ)": 3.26, "r²SCAN-D4": 3.71, "B2GP-PLYP-D3(BJ)": 2.94, "CCSD(T)": 3.09}, {"member": "e⁻ + MnO(OH)2 → Mn(OH)2⁻ + O", "note": "ωB97M-V is 0.38 eV from CCSD(T) for this value, so the main value is unsure. CCSD(T) is unsure, since its triples move it by 0.95 eV for this value. Its own record has more doubts.", "ωB97M-V": 2.01, "PBE0-D3(BJ)": 2.32, "r²SCAN-D4": 3.27, "B2GP-PLYP-D3(BJ)": 1.58, "CCSD(T)": 2.39}], "agreement": {"margin": 0.05, "all methods": {"on_each_member's_sign": {"agree": 2, "disagree": 0}, "on_each_pair's_order": {"agree": 1, "disagree": 0}}, "PBE0-D3(BJ) against ωB97M-V": {"on_each_member's_sign": {"agree": 2, "disagree": 0}, "on_each_pair's_order": {"agree": 1, "disagree": 0}, "mean_difference": 0.265, "mean_absolute_difference_as_percent_of_the_mean_size": 10.5, "mean_absolute_difference_in_changes_between_members_as_percent_of_their_mean_size": 8.7}, "r²SCAN-D4 against ωB97M-V": {"on_each_member's_sign": {"agree": 2, "disagree": 0}, "on_each_pair's_order": {"agree": 1, "disagree": 0}, "mean_difference": 0.965, "mean_absolute_difference_as_percent_of_the_mean_size": 38.2, "mean_absolute_difference_in_changes_between_members_as_percent_of_their_mean_size": 57.3}, "B2GP-PLYP-D3(BJ) against ωB97M-V": {"on_each_member's_sign": {"agree": 2, "disagree": 0}, "on_each_pair's_order": {"agree": 1, "disagree": 0}, "mean_difference": -0.265, "mean_absolute_difference_as_percent_of_the_mean_size": 10.5, "mean_absolute_difference_in_changes_between_members_as_percent_of_their_mean_size": 32.0}, "CCSD(T) against ωB97M-V": {"on_each_member's_sign": {"agree": 2, "disagree": 0}, "on_each_pair's_order": {"agree": 1, "disagree": 0}, "mean_difference": 0.215, "mean_absolute_difference_as_percent_of_the_mean_size": 8.5, "mean_absolute_difference_in_changes_between_members_as_percent_of_their_mean_size": 32.0}}}]}